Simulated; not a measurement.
{"formula": "LaSnOS2", "space_group": "P4/nmm", "property": "plasma frequency and Fermi velocity", "method": {"name": "r²SCAN", "program": "The DFT code and BoltzTraP2 26.3.1", "known_error": "In our tests on 28 metals, its plasma frequencies missed the measured ones by 13% in the median and were mostly too high, most of all in the magnets Fe and FeSn, at 1.7 and 2.6 times the measured."}, "notes": ["BoltzTraP2 interpolated the bands from 624 irreducible k-points. The sums over the Fermi surface are at 300 K, without spin–orbit coupling. The plasma frequency is Drude's, unscreened. All electrons are taken to have one mean free path λ, which isn't calculated. Correlations that make electrons heavier are left out."], "values": {"plasma_frequency_eV": 3.28, "rms_fermi_velocity_1e5_m_per_s": 6.43, "resistivity_times_mean_free_path_1e-16_ohm_m2": 30.0, "lowest_plasma_frequency_eV": 0.21, "highest_plasma_frequency_eV": 4.02, "resistivity_times_mean_free_path_along_best_axis_1e-16_ohm_m2": 20.0, "resistivity_times_mean_free_path_along_worst_axis_1e-16_ohm_m2": null}, "structure": {"origin_choice": 2, "cell": {"a": 3.962, "c": 13.731}, "sites": [["La", "2c", 0.25, 0.25, 0.0935], ["Sn", "2c", 0.25, 0.25, 0.6215], ["O", "2a", 0.75, 0.25, 0], ["S", "2c", 0.25, 0.25, 0.3999], ["S", "2c", 0.25, 0.25, 0.7977]], "relaxed_in": "r²SCAN", "starting_structure": "a calculated one from the Alexandria database"}, "ground_state": {"method": "r²SCAN", "program": "dft", "energy_above_hull_meV_per_atom": 81, "magnetic_order": "none"}, "notes_on_the_results": {"notes": ["The plasma frequency is 4.02 eV in the ab plane and 0.21 along c, with a root mean square of 3.28. On their own k-mesh, these sums have 0.21 states per eV and atom at the Fermi level.", "The resistivity times λ is 20.0 × 10⁻¹⁶ Ω m² in the ab plane and 7000 along c, with a harmonic mean of 30.0. A product of over 999 isn't given as a value, since it is only rough, and the k-mesh's noise can make it far too low."]}, "run_times": {"this_property": ["r²SCAN single point with band energies (10 atoms, 196 k-points, bands at 45 k-points): 17 s on 4 vCPUs (AMD EPYC).", "r²SCAN single point with band energies, 6 runs (10 atoms, 196 k-points): from 7 s (bands at 110 k-points) to 18 s (bands at 624 k-points) on 16 vCPUs (AMD EPYC), summing to 72 s.", "BoltzTraP2, band interpolation and Boltzmann transport, 4 runs (10 atoms, 2 bands): from 2 s (45 irreducible k-points) to 4 s (624 irreducible k-points) on 4 vCPUs (Intel Xeon), summing to 10 s.", "Together these used 21 vCPU-minutes."]}}